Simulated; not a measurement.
{"formula": "Sc8Te", "space_group": "P-62m", "property": "relaxed structure and formation energy", "method": {"name": "r²SCAN", "program": "dft", "known_error": "On alloys and other crystals with few anions or none in our tests, it missed measured formation enthalpies by 0.05 eV per atom and volumes by 1.5% on average. Its competing phases and elements may have used one too. Put on one zero, their energies agreed within 0.13 meV per atom in nine of ten, but about one magnetic run in fifty ended in another state."}, "notes": ["A learned potential took the relaxation's first steps, and DFT finished it. No distortion of lower symmetry was looked for, except any that an order of spins or orbitals brings, so the crystal may be unstable against one.", "The values with spin–orbit coupling rest on a further run, with no atom moved. All the others leave it out.", "The hull is built from a list of measured and predicted phases of these elements, in the same method. Most of those were relaxed by a learned potential and then loosely by DFT, which in a few left the potential's cell as it was.", "In our tests the cohesive energies of 22 transition metals missed by 0.4 eV per atom on average, and a compound carries its elements' errors in proportion.", "The states at the Fermi level are averaged over about 0.1 eV.", "A label such as Sc1 counts that element's sites, in the structure's order.", "The formation energy is relative to hcp Sc (ferromagnetic in r²SCAN, unlike the real metal; the moments lower it by about 40 meV per atom) and trigonal Te.", "Our list of phases has no other structure of this formula, so none was compared."], "structure": {"cell": {"a": 8.477, "c": 3.535}, "sites": [["Sc", "2c", "1/3", "2/3", 0], ["Sc", "3f", 0.2801, 0, 0], ["Sc", "3g", 0.6141, 0, 0.5], ["Te", "1b", 0, 0, 0.5]], "relaxed_in": "r²SCAN", "before_relaxation": {"source": "a guess, made by putting other elements into another crystal's structure, and relaxing or resizing it with learned potentials", "space_group": "P-62m", "cell": {"a": 8.493, "c": 3.516}, "sites": [["Sc", "2c", "1/3", "2/3", 0], ["Sc", "3f", 0.2808, 0, 0], ["Sc", "3g", 0.6166, 0, 0.5], ["Te", "1b", 0, 0, 0.5]]}}, "values": {"formation_energy_eV_per_atom": -0.298, "energy_above_hull_meV_per_atom": 12, "cohesive_energy_eV_per_atom": 4.13, "band_gap_eV": 0.0, "states_at_fermi_level_per_eV_per_atom": 0.97, "unenhanced_sommerfeld_coefficient_mJ_per_K2_per_mol_of_atoms": 2.29, "density_g_per_cm3": 3.68, "volume_Å3_per_atom": 24.44, "magnetic_order": "none", "formation_energy_with_spin_orbit_eV_per_atom": -0.295, "band_gap_with_spin_orbit_eV": 0.0, "states_at_fermi_level_with_spin_orbit_per_eV_per_atom": 0.97, "dimensions_of_bonding": 3, "is_polar": false, "nearest_neighbours_Å": {"Sc–Te": 2.96, "Sc–Sc": 3.08}, "neighbours": {"Sc1": "11 Sc (3 at 3.08, 6 at 3.17 and 2 at 3.53 Å)", "Sc2": "2 Te at 2.96 Å and 10 Sc at 3.08 to 3.53 Å", "Sc3": "12 Sc at 3.17 to 3.53 Å and 1 Te at 3.27 Å", "Te": "9 Sc (6 at 2.96 and 3 at 3.27 Å)"}, "lowest_mixture_of_other_formulas": [{"formula": "Sc", "share_of_atoms": 0.593}, {"formula": "Sc8Te3", "space_group": "C2/m", "share_of_atoms": 0.407, "formation_energy_eV_per_atom": -0.761, "structure_is_from": "the Materials Project"}], "energy_above_that_mixture_meV_per_atom": 12}, "notes_on_the_results": {"notes": ["The relaxed crystal is itself among the listed phases, one built by analogy with a form of Lu₈Te.", "No lower state came from starting with parallel or opposed spins."]}, "run_times": {"relaxation_and_ground_state": ["The learned potential PET-MAD, first guess at the structure, which DFT may not use (9 atoms): 12 s on 4 vCPUs (AMD EPYC).", "r²SCAN single point, 12 runs (9 atoms): from 12 s (396 k-points, light settings) to 34 s (275 k-points, spin-polarised, light settings) on 4 vCPUs (AMD EPYC), summing to 4.9 min.", "r²SCAN single point, 7 runs (spin-polarised, light settings): from 17 s (18 atoms, 150 k-points) to 65 s (18 atoms, 198 k-points) on 16 vCPUs (AMD EPYC), summing to 3.5 min.", "r²SCAN relaxation (9 atoms, 275 k-points, 5 steps): 16 s on 16 vCPUs (AMD EPYC).", "r²SCAN single point with band energies (9 atoms, 275 k-points, bands at 118 k-points): 12 s on 16 vCPUs (AMD EPYC).", "r²SCAN single point with density of states (9 atoms, 128 k-points, 1,024-point k-mesh for the density of states): 22 s on 4 vCPUs (AMD EPYC).", "r²SCAN+SOC single point with density of states (9 atoms, 128 k-points, 1,024-point k-mesh for the density of states): 30 s on 16 vCPUs (AMD EPYC).", "Together these used 93 vCPU-minutes."]}}